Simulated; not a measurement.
{"film": "amorphous In–Zn oxide (In:Zn = 2:1)", "defect": "one added H", "method": "Plane-wave PAW DFT in VASP 6.6.1, with the potentials In_d, Ga_d_GW, Zn, O and H, at 450 eV, in a periodic amorphous cell of about 72 metal atoms, made self-consistent at the one k-point (¼, ¼, ¼). Each run begins with a rough one in PBEsol, which in a charged cell gives a BRMIX warning, as it starts from neutral atoms. Every run is a single point at a structure that r²SCAN relaxed in our DFT code, in a cell that a learned potential had quenched. A defect's structure is a minimum from a search about one site. It needn't be the lowest there, nor its charge the stable one. The cell has one defect for about 100 O, and a uniform background cancels any charge. Its O are matched to the perfect film's by the least movement, which also names any vacant site, and a distance from the defect is from the nearest of that site and its H. r²SCAN and LAK are meta-GGAs, and HSE06 is a screened hybrid. A quadrupole coupling, as NMR sees it, is C_Q = eQV_zz/h, where V_zz is the largest principal value in size of the electric field gradient at the nucleus, with the atoms at rest and no spin. η is that tensor's asymmetry, from 0 to 1, and near 1 the sign of C_Q means little. Q is 2.85783 for ²H, −25.58 for ¹⁷O, 772 for ¹¹⁵In, 107 for ⁷¹Ga and 122 for ⁶⁷Zn, in mb (Pyykkö, Mol. Phys. 116, 1328, 2018), the last good to 8%. The cores are frozen, so their polarisation is left out. The atoms described are any H, any hydroxyl's O, the nearest metal to any H on metal and, where electrons are trapped, the nearby metal or pair of metals whose spheres gain most s electrons in r²SCAN. Beside an H, those must also match the metals that hold the electrons in our DFT code. If that leaves no O or no metal, the most changed one is added, which is that within 4 Å whose 1s level the defect moves most, up or down. In, Ga and Zn count as bonded to O within 2.65, 2.35 and 2.5 Å, and to H within 2.45, 2.2 and 2.25, and H to O within 1.3.", "film's_making": "The film is modelled by 8 cubic, periodic and stoichiometric cells of 168 atoms, with no surface and no hydrogen of their own. A learned potential cooled each from a melt, at 30 K/ps from 1,900 to 700 K, at no pressure. Most compositions were cooled more slowly, but those like this one then tend to crystallise. r²SCAN relaxed the cells to zero pressure, though a cube keeps a shear stress of about 1 GPa, and aged them: it put a vacancy (neutral, and +2) or a proton at each O, or a hydride beside each metal atom, relaxed, undid that and relaxed again, and kept any form that was over 0.04 eV lower with no O–O or metal–metal bond. A wider search can still find lower ones. A sputtered or ALD film isn't made so, and its structure may differ.", "known_errors": "Against PySCF's r²SCAN with all electrons in 11 small molecules, the gradients at In, Ga and Zn were on average 10 to 12% too small with the usual potentials, and 2 to 4% with semicore ones, which free the next s and p shells. With either they were about 4% too small at O, and 3% too large at H. In four cells of amorphous InGaZnO₄, semicore potentials raised In's by 10%, Ga's by 9% and Zn's by 4%. No value here is corrected for that. In five defects' cells with the usual potentials, a cutoff of 600 eV or four k-points moved an element's in r²SCAN by under 1% on average. No larger cell was tried, and no second code has repeated a film.", "lab_check": "Against seven measured couplings of Zn, Ga and O in crystalline oxides and hydroxides, r²SCAN's median miss was 20%, which misses our bar of 15%, LAK's 20% and HSE06's 18%. r²SCAN's were 20 to 26% too small at three Ga, 43% at the one Zn, and up to 17% too large at three O. With semicore potentials, which we tried afterwards, its median miss was 18%. We found none at In or H, or in a film.", "series": "Quadrupole couplings: added H atoms in amorphous In–Zn oxide (In:Zn = 2:1)", "cell": {"name": "cell 8, site 97", "atoms_with_no_defect": "In48 Zn24 O96", "side_Å": 13.08, "film's_density_g/cm³": 6.48}, "charge": "−1", "hydrogen_is": "H on metal", "atoms_within_4_Å_of_the_defect_or_described_below,_by_their_numbers_in_this_cell,_xyz_in_Å": "H 168: 0.00 0.00 0.00; Zn 49: 0.90 0.95 0.90; Zn 48: 0.64 -1.07 -1.87; O 101: 2.20 -1.44 -0.45; Zn 63: -1.82 1.05 -1.73; O 79: -1.27 -0.70 -2.31; In 32: 0.92 -2.46 1.00; Zn 70: -1.84 -2.12 -1.08; Zn 68: -1.47 2.27 1.32; O 121: -0.25 1.41 2.67; O 164: -0.20 -2.96 -0.65; O 156: -2.70 1.43 0.03; O 97: -0.44 -1.89 2.43; O 88: 0.03 3.09 0.40; O 167: 2.64 1.83 0.10; O 93: 1.80 0.37 -2.67; O 74: 2.16 0.23 2.44; O 72: -0.59 2.41 -2.47; In 12: 3.40 0.31 -1.31; O 103: -3.12 -1.95 0.41; In 25: -1.01 -0.35 3.64; In 17: -3.85 -0.01 1.06", "about_this_form": ["This form came from a search for H on metal, which usually isn't the lowest at this charge: in r²SCAN a hydroxyl beside a metal–metal bond is often lower.", "The film doesn't go back once this defect is undone, so its changes include a lasting rearrangement."], "nuclei": [{"nucleus": "²H of atom 168", "is": "an H on metal", "neighbours_(and_how_many_O_each_metal_has)": "Zn at 1.59 Å (4 O), Zn at 2.25 Å (5 O); nearest O at 2.67 and 2.73 Å", "C_Q_MHz": {"r²SCAN": 0.061, "LAK": 0.063, "HSE06": 0.062}, "η": {"r²SCAN": 0.05, "LAK": 0.06, "HSE06": 0.05}}, {"nucleus": "¹⁷O of atom 121", "is": "the most changed O within 4 Å", "neighbours_(and_how_many_O_each_metal_has)": "Zn at 2.02 Å (4 O), In at 2.15 Å (6 O), Zn at 2.16 Å (4 O), In at 2.26 Å (6 O)", "from_the_defect_Å": 3.03, "in_the_perfect_film": "Zn at 2.01 Å (4 O), Zn at 2.02 Å (4 O), In at 2.18 Å (6 O), In at 2.42 Å (6 O)", "moved_from_there_Å": 0.24, "in_the_perfect_film_in_r²SCAN": {"C_Q_MHz": -2.49, "η": 0.82}, "C_Q_MHz": {"r²SCAN": 3.64, "LAK": 3.44, "HSE06": 3.84}, "η": {"r²SCAN": 0.44, "LAK": 0.44, "HSE06": 0.44}}, {"nucleus": "⁶⁷Zn of atom 49", "is": "the nearest metal to an H on metal", "neighbours": "O at 2.11, 2.11, 2.16 and 2.37 Å; H at 1.59 Å; nearest metal Zn at 2.75 Å", "from_the_defect_Å": 1.59, "in_the_perfect_film": "O at 1.95, 2.01, 2.07 and 2.16 Å; nearest metal Zn at 2.95 Å", "moved_from_there_Å": 0.27, "in_the_perfect_film_in_r²SCAN": {"C_Q_MHz": -23.2, "η": 0.04}, "C_Q_MHz": {"r²SCAN": -21.1, "LAK": -21.7, "HSE06": -22.2}, "η": {"r²SCAN": 0.75, "LAK": 0.74, "HSE06": 0.71}}], "other_atoms_within_4_Å": {"columns": "the atom (and its neighbours), its distance from the defect in Å, C_Q in MHz in the perfect film in r²SCAN, the same here in r²SCAN, LAK and HSE06, and η here in r²SCAN", "rows": ["Zn 48 (5 O and 1 H, was 5 O) 2.25 -10.8 14.0 -14.4 -14.5 0.99", "O 101 (In3Zn, was In2Zn2) 2.67 1.94 2.76 2.54 3.01 0.51", "Zn 63 (4 O) 2.73 21.4 21.7 22.1 22.1 0.48", "O 79 (Zn4) 2.73 1.75 1.62 -1.57 1.65 0.99", "In 32 (5 O) 2.81 -247 351 348 366 0.58", "Zn 70 (4 O) 3.00 21.0 22.6 22.9 23.0 0.34", "Zn 68 (4 O) 3.01 15.2 16.2 16.4 16.5 0.27", "O 164 (In2Zn2) 3.03 3.21 3.48 3.24 3.71 0.26", "O 156 (In2Zn2) 3.06 2.74 2.77 2.59 2.87 0.71", "O 97 (In3) 3.11 4.49 4.85 4.41 5.18 0.47", "O 88 (In2Zn2, was In2Zn) 3.12 3.95 3.91 3.57 4.16 0.45", "O 167 (In3Zn) 3.21 -1.66 -1.51 -1.44 -1.56 0.61", "O 93 (In2Zn2) 3.24 -2.62 -2.96 -2.66 -3.22 0.66", "O 74 (In3Zn) 3.27 -2.28 -1.98 -1.82 -2.06 0.94", "O 72 (In3Zn) 3.50 -2.54 2.52 2.37 -2.68 1.00", "In 12 (6 O) 3.66 271 163 162 169 0.54", "O 103 (In2Zn2) 3.70 -2.30 -2.48 -2.34 -2.60 0.42", "In 25 (6 O) 3.80 143 135 134 139 0.75", "In 17 (5 O) 3.99 76 -85 -84 -89 0.52"]}, "run_times": ["r²SCAN ground state, with core levels and field gradients, in VASP, 2 runs (168 to 169 atoms): 753 to 1,023 s each on 16 vCPUs (AMD EPYC).", "LAK ground state, with core levels and field gradients, in VASP (169 atoms): 669 s on 16 vCPUs (Intel Xeon).", "HSE06 ground state, with core levels and field gradients, in VASP (169 atoms): 2,698 s on 16 vCPUs (AMD EPYC)."]}